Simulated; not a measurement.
{"formula": "C15H17NO3", "space_group": "P2_1", "property": "electric field gradients and quadrupole couplings", "method": {"name": "r²SCAN+rVV10", "program": "dft", "known_error": "In our tests on 74 crystals, 83 quadrupole couplings of various elements lay typically 10% from the measured ones, and within 25% four times in five, though small ones can be far off."}, "notes": ["The gradients are for atoms at rest. Vzz is the tensor's principal value of largest size. A coupling is the size of eQVzz/h, for the isotope's tabulated quadrupole moment Q (Stone, IAEA, INDC(NDS)-0833, 2021). A site's number counts its element's sites in the structure's order.", "Our tests had no ²H, and no ¹⁴N in a molecule. Where water or a CH₃, NH₃ or NH₄ group turns, a measured coupling is an average, and can be far smaller.", "The remaining notes are on the crystal's structure and ground state.", "In a crystal of molecules, the gap in r²SCAN+rVV10 was typically 35 to 45% narrower than by G₀W₀ in our tests."], "caution": "Some of these results are doubtful; see the notes after them.", "structure": {"cell": {"a": 9.989, "b": 5.912, "c": 11.244, "beta": 104.5}, "sites": [["C", "2a", 0.0195, 0, 0.2522], ["C", "2a", 0.0395, 0.2115, 0.3078], ["C", "2a", 0.0592, 0.8005, 0.6374], ["C", "2a", 0.0995, 0.377, 0.7489], ["C", "2a", 0.179, 0.6788, 0.639], ["C", "2a", 0.1892, 0.8138, 0.0058], ["C", "2a", 0.1984, 0.4661, 0.6945], ["C", "2a", 0.2885, 0.4434, 0.0859], ["C", "2a", 0.2947, 0.6942, 0.1085], ["C", "2a", 0.2854, 0.7735, 0.5784], ["C", "2a", 0.2941, 0.6401, 0.4637], ["C", "2a", 0.3775, 0.3364, 0.0145], ["C", "2a", 0.4021, 0.2797, 0.1498], ["C", "2a", 0.4685, 0.8572, 0.7667], ["C", "2a", 0.4859, 0.1607, 0.4142], ["H", "2a", 0.0444, 0.966, 0.5941], ["H", "2a", 0.0963, 0.9333, 0.2084], ["H", "2a", 0.0858, 0.7434, -0.0034], ["H", "2a", 0.1325, 0.3051, 0.3074], ["H", "2a", 0.1164, 0.2121, 0.7924], ["H", "2a", 0.1836, 0.9947, 0.0235], ["H", "2a", 0.1858, 0.3712, 0.0746], ["H", "2a", 0.215, 0.7927, 0.9176], ["H", "2a", 0.2529, 0.4695, 0.4644], ["H", "2a", 0.245, 0.7285, 0.3794], ["H", "2a", 0.2742, 0.7312, 0.1978], ["H", "2a", 0.2659, 0.9526, 0.557], ["H", "2a", 0.2914, 0.3689, 0.6971], ["H", "2a", 0.3393, 0.2023, 0.9497], ["H", "2a", 0.3649, 0.1192, 0.1741], ["H", "2a", 0.3993, 0.7552, 0.1135], ["H", "2a", 0.4552, 0.4453, 0.9921], ["O", "2a", 0.3626, 0.1299, 0.3821], ["O", "2a", 0.3916, 0.0007, 0.7907], ["O", "2a", 0.4398, 0.6188, 0.4703], ["N", "2a", 0.4269, 0.7437, 0.6538]], "relaxed_in": "r²SCAN+rVV10", "starting_structure": "a measured one from the Crystallography Open Database"}, "values": {"sites": {"C1": {"Vzz_1e21_V_per_m2": 2.89, "asymmetry": 0.19}, "C2": {"Vzz_1e21_V_per_m2": 3.1, "asymmetry": 0.06}, "C3": {"Vzz_1e21_V_per_m2": 2.86, "asymmetry": 0.18}, "C4": {"Vzz_1e21_V_per_m2": 3.09, "asymmetry": 0.11}, "C5": {"Vzz_1e21_V_per_m2": 2.45, "asymmetry": 0.63}, "C6": {"Vzz_1e21_V_per_m2": 0.64, "asymmetry": 0.63}, "C7": {"Vzz_1e21_V_per_m2": 2.89, "asymmetry": 0.07}, "C8": {"Vzz_1e21_V_per_m2": 1.97, "asymmetry": 0.12}, "C9": {"Vzz_1e21_V_per_m2": -0.69, "asymmetry": 0.74}, "C10": {"Vzz_1e21_V_per_m2": 3.11, "asymmetry": 0.35}, "C11": {"Vzz_1e21_V_per_m2": 4.76, "asymmetry": 0.31}, "C12": {"Vzz_1e21_V_per_m2": 2.06, "asymmetry": 0.31}, "C13": {"Vzz_1e21_V_per_m2": 2.02, "asymmetry": 0.49}, "C14": {"Vzz_1e21_V_per_m2": 3.49, "asymmetry": 0.93}, "C15": {"Vzz_1e21_V_per_m2": -2.53, "asymmetry": 0.74}, "H1": {"Vzz_1e21_V_per_m2": 2.83, "asymmetry": 0.07, "isotope": "2H", "quadrupole_coupling_size_MHz": 0.196, "highest_NQR_line_MHz": 0.15}, "H2": {"Vzz_1e21_V_per_m2": 2.92, "asymmetry": 0.05, "isotope": "2H", "quadrupole_coupling_size_MHz": 0.202, "highest_NQR_line_MHz": 0.154}, "H3": {"Vzz_1e21_V_per_m2": 2.8, "asymmetry": 0.03, "isotope": "2H", "quadrupole_coupling_size_MHz": 0.193, "highest_NQR_line_MHz": 0.146}, "H4": {"Vzz_1e21_V_per_m2": 2.9, "asymmetry": 0.06, "isotope": "2H", "quadrupole_coupling_size_MHz": 0.201, "highest_NQR_line_MHz": 0.154}, "H5": {"Vzz_1e21_V_per_m2": 2.87, "asymmetry": 0.05, "isotope": "2H", "quadrupole_coupling_size_MHz": 0.198, "highest_NQR_line_MHz": 0.151}, "H6": {"Vzz_1e21_V_per_m2": 2.85, "asymmetry": 0.02, "isotope": "2H", "quadrupole_coupling_size_MHz": 0.197, "highest_NQR_line_MHz": 0.149}, "H7": {"Vzz_1e21_V_per_m2": 2.82, "asymmetry": 0.09, "isotope": "2H", "quadrupole_coupling_size_MHz": 0.195, "highest_NQR_line_MHz": 0.15}, "H8": {"Vzz_1e21_V_per_m2": 2.76, "asymmetry": 0.03, "isotope": "2H", "quadrupole_coupling_size_MHz": 0.19, "highest_NQR_line_MHz": 0.144}, "H9": {"Vzz_1e21_V_per_m2": 2.64, "asymmetry": 0.05, "isotope": "2H", "quadrupole_coupling_size_MHz": 0.183, "highest_NQR_line_MHz": 0.139}, "H10": {"Vzz_1e21_V_per_m2": 2.76, "asymmetry": 0.07, "isotope": "2H", "quadrupole_coupling_size_MHz": 0.191, "highest_NQR_line_MHz": 0.147}, "H11": {"Vzz_1e21_V_per_m2": 2.77, "asymmetry": 0.03, "isotope": "2H", "quadrupole_coupling_size_MHz": 0.191, "highest_NQR_line_MHz": 0.145}, "H12": {"Vzz_1e21_V_per_m2": 2.63, "asymmetry": 0.06, "isotope": "2H", "quadrupole_coupling_size_MHz": 0.182, "highest_NQR_line_MHz": 0.139}, "H13": {"Vzz_1e21_V_per_m2": 2.81, "asymmetry": 0.06, "isotope": "2H", "quadrupole_coupling_size_MHz": 0.194, "highest_NQR_line_MHz": 0.148}, "H14": {"Vzz_1e21_V_per_m2": 2.87, "asymmetry": 0.05, "isotope": "2H", "quadrupole_coupling_size_MHz": 0.198, "highest_NQR_line_MHz": 0.151}, "H15": {"Vzz_1e21_V_per_m2": 2.91, "asymmetry": 0.12, "isotope": "2H", "quadrupole_coupling_size_MHz": 0.201, "highest_NQR_line_MHz": 0.157}, "H16": {"Vzz_1e21_V_per_m2": 2.72, "asymmetry": 0.02, "isotope": "2H", "quadrupole_coupling_size_MHz": 0.188, "highest_NQR_line_MHz": 0.142}, "H17": {"Vzz_1e21_V_per_m2": 2.87, "asymmetry": 0.06, "isotope": "2H", "quadrupole_coupling_size_MHz": 0.198, "highest_NQR_line_MHz": 0.152}, "O1": {"Vzz_1e21_V_per_m2": -13.2, "asymmetry": 0.38, "isotope": "17O", "quadrupole_coupling_size_MHz": 8.15, "highest_NQR_line_MHz": 2.38}, "O2": {"Vzz_1e21_V_per_m2": -15.8, "asymmetry": 0.05, "isotope": "17O", "quadrupole_coupling_size_MHz": 9.77, "highest_NQR_line_MHz": 2.93}, "O3": {"Vzz_1e21_V_per_m2": 15.6, "asymmetry": 0.72, "isotope": "17O", "quadrupole_coupling_size_MHz": 9.64, "highest_NQR_line_MHz": 2.67}, "N": {"Vzz_1e21_V_per_m2": -8.32, "asymmetry": 0.07, "Vzz_axis": "at 84° to its shortest bond (to C)", "isotope": "14N", "quadrupole_coupling_size_MHz": 4.11, "highest_NQR_line_MHz": 3.15}}}, "ground_state": {"method": "r²SCAN+rVV10", "program": "dft", "energy_above_hull_meV_per_atom": 178, "magnetic_order": "none"}, "notes_on_the_results": {"notes": ["Among the atoms of N, Vzz lies along 2 different directions.", "By Löwdin's projections, N's p orbital along the axis of Vzz holds 1.58 electrons, and the two across it 1.19 each on average. These counts move charge from anions to cations, so they compare only between sites with like neighbours, and to about 0.03 electron. In our tests such counts followed large changes of a gradient, but not always those of about 10%.", "Where the asymmetry is near 1, Vzz's sign and axis say little.", "The remaining notes are on the crystal's structure and ground state.", "Its volume ends 5% smaller than in the measured structure from which it began. The calculation leaves out thermal and zero-point expansion."]}, "run_times": {"this_property": ["r²SCAN+rVV10 single point with electric field gradients (72 atoms, 72 k-points): 30 s on 16 vCPUs (AMD EPYC).", "r²SCAN+rVV10 single point (72 atoms, 72 k-points): 45 s on 16 vCPUs (AMD EPYC).", "Together these used 20 vCPU-minutes."]}}